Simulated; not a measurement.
{"formula": "Sc3In3ZrSe8", "space_group": "R-3m", "property": "point defect", "of": {"defect": "Sc on In's site"}, "method": {"name": "HSE06 supercell at one k-point, with the atoms held where r²SCAN+rVV10 left them after a search in PBEsol, and corrected for its size", "program": "VASP 6.6.1, with our DFT code for the band gap and the permittivities, and pydefect 0.10.1 for the correction", "known_error": "This sort of defect wasn't checked systematically, but donors' levels deeper than 0.1 eV were 0.3 eV from measured ones on average, and anion vacancies' 0.5 eV; those tests had no host whose gap r²SCAN closes."}, "notes": ["Charges from +2 to 0 were calculated, in a supercell of 60 atoms whose images lie 11.7 Å apart. There, at one mean-value k-point, away from Γ, VASP relaxed ten defect structures with PBEsol, and then, with r²SCAN+rVV10, the best at each charge that the defect held. A relaxation stops, often at its first step in the second functional, once it is predicted to gain under 4 meV more in the first or 8 meV in the second, and that gain is counted. One that runs out of steps may have up to 50 meV left. The size correction (after Kumagai and Oba) uses a static permittivity of 26 to 39 by axis, from our DFT code's perturbation theory with r²SCAN. That functional gives this crystal next to no gap, so the permittivity is a rough one, from a coarse k-mesh that avoids the points of high symmetry, and with the response to a field in HSE06.", "VASP then ran HSE06 on four of the defect's structures and on the perfect cell, with the atoms held. Those are the states that were stable in r²SCAN or might become so, with any other spin that lay lowest in PBEsol but that neither of the two could hold, and the hybrid hasn't tested any other charge. The valence-band top is the perfect cell's highest level, moved by r²SCAN's step from its k-point to the true top, and the gap of 0.3 eV is HSE06's by our DFT code.", "Where Sc has a partly filled d or f shell, its levels are less sure, since its structures and spins come from semilocal functionals, and a hybrid too can misplace such a shell.", "Only the nearest neighbours are listed, so longer bonds may be left out."], "caution": "Some of these results are doubtful; see the notes after them.", "structure": {"cell": {"a": 7.719, "c": 22.773}, "sites": [["Sc", "9d", 0.5, 0, 0.5], ["In", "9e", 0.5, 0, 0], ["Zr", "3b", 0, 0, 0.5], ["Se", "6c", 0, 0, 0.2335], ["Se", "18h", 0.1662, 0.8338, 0.568]], "relaxed_in": "r²SCAN+rVV10", "starting_structure": "a calculated one from the Alexandria database"}, "values": {"host_band_gap_eV": 0.29}, "ground_state": {"method": "r²SCAN+rVV10", "program": "our DFT code", "energy_above_hull_meV_per_atom": 26, "magnetic_order": "none"}, "notes_on_the_results": {"notes": ["As the Fermi level rises through the gap, the defect's charge seems to go from +2 to +1, then 0. (+2/+1) isn't settled: at a charge of +1, the study in r²SCAN, with self-interaction taken out, traps its electron, and the hybrid binds it less than that study does, and by under 0.6 eV if at all, on a structure from that study. (+1/0) isn't settled: at a charge of +1, the study in r²SCAN, with self-interaction taken out, traps its electron, and the hybrid binds it less than that study does, and by under 0.6 eV if at all, on a structure from that study. It isn't known whether the defect can turn negative.", "Counting from the valence-band top, the study from r²SCAN+rVV10's energies, in the same gap, has (+1/0) not settled.", "At a charge of +2, it has 6 Se at 2.68 to 3.14 Å, where In had 6 Se at 3.17 Å, and lies 0.3 Å off the site.", "These further numbers aren't settled. A state at a charge of +1 isn't counted, since a carrier is bound less than in r²SCAN with its self-interaction taken out. If it is counted, then by HSE06's own states, at +2, +1 and 0, (+2/+1) lies 0.01 eV above the valence-band top, and (+1/0) lies 0.08 eV inside the conduction band. The energy of so spread an electron depends on the cell. At its one k-point, the perfect crystal's lowest empty level lies 0.32 eV above the conduction-band bottom, and the electron gains up to 0.08 eV by exchange with itself.", "In r²SCAN+rVV10 the crystal's bands meet or nearly do, so its step to the valence-band top is rough.", "The remaining notes are on the crystal's structure and ground state.", "The ground state's bands, in r²SCAN+rVV10, touch or overlap only slightly, and that functional can close a real gap."]}, "run_times": {"this_property": ["Our DFT code, r²SCAN single point, 2 runs (15 atoms): 10 s (25 k-points) and 17 s (100 k-points) on 4 vCPUs (AMD EPYC).", "Our DFT code, r²SCAN single point (15 atoms, 245 k-points): 9 s on 16 vCPUs (AMD EPYC).", "Our DFT code, r²SCAN single point with band energies, 2 runs (15 atoms, 4×4×4 k-mesh): 11 s (bands at 51 k-points) and 30 s (bands at 249 k-points) on 16 vCPUs (AMD EPYC).", "Our DFT code, r²SCAN single point with band energies, 2 runs (15 atoms, 4×4×4 k-mesh): 16 s (bands at 7 k-points) and 23 s (bands at 17 k-points) on 4 vCPUs (AMD EPYC).", "Our DFT code, HSE06 single point with band energies, 2 runs (15 atoms, 50 k-points): 2.0 min (bands at 1 k-point) and 4.1 min (bands at 3 k-points) on 16 vCPUs.", "Our DFT code, r²SCAN single point with band energies (15 atoms, 4×4×4 k-mesh, bands at 4 k-points): 20 s on 4 vCPUs (Intel Xeon).", "Our DFT code, r²SCAN DFPT permittivity and Born charges with their ground state (15 atoms, 25 k-points): 6.4 min on 16 vCPUs (Intel Xeon).", "Our DFT code, HSE06 DFPT permittivity and Born charges with their ground state (15 atoms, 25 k-points): 63 min on 32 vCPUs (Intel Xeon).", "Our DFT code, r²SCAN DFPT Γ-point phonons with their ground state (15 atoms, 25 k-points): 32 min on 16 vCPUs (Intel Xeon).", "pydefect, finite-size charge corrections, 16 runs: 2 to 4 s each on 4 vCPUs, summing to 45 s.", "Its runs, timed or not, include those on the perfect crystal, and the semilocal search for the defect's structures."]}}